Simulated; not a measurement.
{"material": "amorphous Y₃₉Hf₃₁Zr₃₀ oxide", "nominal_atomic_percent": {"Hf": 11.05, "O": 64.35, "Y": 13.9, "Zr": 10.7}, "how_its_cells_were_made": "The learned potential PET-MAD-S 1.6 cooled 6 melts of about 100 atoms (starting temperature 4300 to 4500 K) at 96 to 290 K/ps, with its pressure corrected to DFT's, to 45% of their starting temperature, and then to 300 K in a few ps. VASP, in r²SCAN+rVV10 without spin, then relaxed each glass's atoms and volume at 0 K. Springs kept the hot anions from pairing. So fast a quench leaves more disorder than a real glass has, and the composition may really crystallise or unmix.", "cell": "Number 2 of 6. One cell's values scatter about the glass's.", "atoms_in_the_cell": {"Hf": 11, "O": 65, "Y": 14, "Zr": 11}, "structure": {"method": "A learned potential's quench, last relaxed in r²SCAN+rVV10 by our DFT code.", "cubic_cell_side_angstrom": 10.996, "positions_angstrom": {"Hf": [[5.26, 0.01, 2.38], [0.05, 0.71, 8.4], [7.95, 2.0, 8.07], [4.58, 6.56, 9.53], [4.77, 2.1, 10.06], [4.65, 8.62, 6.85], [1.22, 4.74, 3.26], [4.0, 5.63, 5.12], [4.22, 7.38, 1.69], [7.3, 4.62, 10.88], [8.33, 0.45, 10.93]], "O": [[5.64, 8.7, 2.39], [9.43, 10.15, 0.97], [8.49, 2.74, 10.09], [6.07, 9.28, 5.49], [1.22, 3.1, 4.21], [7.63, 3.82, 1.85], [3.46, 7.58, 8.2], [1.37, 1.5, 1.76], [4.65, 1.87, 2.26], [7.94, 6.51, 3.76], [1.31, 1.73, 7.14], [9.35, 4.98, 10.9], [9.27, 0.73, 4.32], [5.05, 6.19, 3.18], [7.69, 9.37, 10.15], [3.5, 10.49, 3.17], [10.59, 5.9, 3.94], [4.11, 7.73, 5.01], [9.74, 7.45, 1.45], [5.63, 3.49, 0.15], [6.24, 5.32, 9.26], [9.43, 3.28, 4.26], [2.81, 9.51, 6.43], [3.18, 5.14, 9.35], [0.61, 7.96, 5.82], [9.72, 1.85, 7.13], [6.68, 10.84, 0.93], [6.69, 3.32, 4.23], [0.1, 1.41, 10.32], [7.19, 6.33, 0.86], [4.15, 3.82, 4.3], [2.39, 7.73, 2.31], [7.94, 9.09, 3.64], [6.69, 0.61, 3.64], [1.15, 6.35, 0.3], [4.14, 0.35, 10.93], [0.78, 6.27, 8.04], [10.98, 4.17, 1.74], [0.39, 4.0, 6.48], [2.81, 2.66, 10.52], [10.85, 9.95, 7.64], [1.26, 10.01, 0.82], [1.89, 10.89, 9.07], [6.04, 7.68, 8.21], [4.6, 8.18, 10.81], [4.88, 10.26, 7.93], [3.94, 4.64, 6.79], [0.63, 4.15, 9.87], [7.46, 3.92, 7.26], [9.17, 6.25, 6.31], [0.18, 9.01, 3.16], [9.01, 0.3, 8.99], [2.04, 5.78, 4.86], [8.66, 9.21, 6.29], [10.95, 8.19, 9.84], [1.0, 0.52, 4.53], [7.01, 1.14, 6.54], [9.23, 1.68, 1.49], [3.95, 1.33, 5.45], [8.81, 6.74, 8.86], [6.23, 6.19, 5.82], [4.2, 2.33, 8.16], [2.8, 4.36, 2.1], [4.18, 5.78, 0.5], [6.53, 1.14, 9.49]], "Y": [[9.16, 5.53, 2.16], [9.08, 9.0, 8.5], [1.43, 8.51, 7.94], [9.66, 8.05, 4.55], [8.09, 4.74, 5.14], [3.19, 0.51, 7.24], [5.24, 4.01, 2.4], [5.61, 9.93, 9.89], [2.83, 1.7, 3.6], [2.19, 3.81, 7.91], [7.84, 8.58, 1.27], [5.28, 2.83, 6.03], [10.79, 0.14, 2.52], [2.16, 9.07, 4.33]], "Zr": [[10.93, 2.07, 5.42], [8.08, 2.16, 3.23], [10.29, 3.09, 0.16], [2.36, 4.63, 0.12], [6.3, 7.72, 4.16], [10.67, 6.18, 9.76], [0.22, 5.93, 6.09], [0.6, 8.21, 1.19], [7.65, 10.6, 5.26], [7.29, 6.12, 7.71], [2.04, 0.67, 0.05]]}}, "density": {"method": "The volume that VASP's r²SCAN+rVV10 gave after the learned potential's quench.", "known_error": "It was 4% from the measured density (root mean square) in 45 oxide glasses and dense films.", "g_per_cm3": 6.56}, "thermal_conductivity": {"method": "Calculated by the harmonic theory of Allen and Feldman, in r²SCAN+rVV10 without spin, by our plane-wave PAW DFT code. That relaxed the cell's atoms again at its volume, to 0.003 eV/Å, and found its force constants by perturbation theory, at 500 eV and Γ. They were interpolated to 4×4×4 wavevectors, with the long-ranged forces of the Born charges. A mode's diffusivity sums its couplings to the others by the heat flux, and we gave that sum's delta function a Gaussian's standard deviation of 1 meV, which is four spacings of the lower half of the modes. The modes have Bose–Einstein statistics, and the structure is frozen at every temperature. Anharmonicity, the long free paths of sound waves, any electrons' heat and a film's interfaces are left out.", "known_error": "It usually reads low, and it failed its check on films. For about 55 bulk oxide glasses at room temperature, it gave a median 0.8 of the measured value, and 0.65 to 1.1 for eight in ten. About a quarter of those were measured as diffusivities, which we multiplied by our own heat capacities. For 19 oxide and nitride films the median was 0.8 too, but that range was 0.5 to 1.6, and it predicted the changes between one laboratory's films no better than assuming none. In–Zn and In–Ga–Zn oxides read 0.45 to 0.75, and no oxide of Hf or Zr could be checked. Other temperatures are nearly unchecked, and the cold values can be much lower still, as Si₃N₄'s was at 100 K.", "at_300_k_w_per_m_k": 0.889, "along_x_y_and_z_at_300_k_w_per_m_k": [0.869, 0.909, 0.888], "by_temperature_w_per_m_k": {"100 K": 0.457, "150 K": 0.63, "200 K": 0.75, "250 K": 0.832, "300 K": 0.889, "400 K": 0.958, "500 K": 0.996, "600 K": 1.02}}, "dielectric_response": {"method": "Perturbation theory in r²SCAN+rVV10 by our DFT code, on a shifted 2×2×2 mesh, with the ions' part from the harmonic modes at Γ. One soft mode can dominate that part in a cell.", "known_error": "These weren't themselves checked against measurements. In 356 oxide cells both constants were a median 2% above those of a method in VASP, whose static constant erred by about 25% against measured oxides. That one was 1.6 to 1.8 times too high for five of nine films with much La or Zr, and only 0.4 to 0.6 of the four highest measured constants, those of Nb₂O₅, SrTa₂O₆, LaLuO₃ and a bismuth borate.", "electronic_dielectric_constant": 4.27, "static_dielectric_constant": 20.4, "mean_born_charges_e": {"Hf": 4.8, "O": -2.51, "Y": 3.87, "Zr": 5.08}}, "notes_on_the_results": {"remarks": ["2 of the 6 melts showed Bragg peaks at first, and ended amorphous only when cooled again, faster."]}, "run_times": ["r²SCAN+rVV10 relaxation, perturbation theory with a field and Allen–Feldman sums in our DFT code (101 atoms): 655 s on 16 vCPUs (AMD EPYC)."]}